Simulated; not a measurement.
{"formula": "Tl2InCl3", "space_group": "Cmcm", "property": "orbital make-up of the electronic states", "method": {"name": "r²SCAN+rVV10, with Löwdin's projections of the states", "program": "our DFT code", "known_error": "In our tests on 61 crystals, our DFT code and VASP agreed within 0.05 eV on a centre and 1 point on a share nine times in ten, but another choice of orbitals often changes a share by 10 to 60% of itself, and typically moves a centre by 0.1 eV, or by 0.3 for an early metal's d and 0.7 for a metal's p."}, "notes": ["Our DFT code projects the states on free atoms' orbitals, made orthogonal by Löwdin's method, and our own script averages over energy, so counts and shares are approximate.", "A shell's centre is the mean energy of the middle 80% of its filled states, over all its element's atoms, and its marks are the means around their 10% and 90% points. Its count includes its share of the bonds, so a formally empty shell has one too.", "Energies are from the valence-band top, and states are counted down to −17 eV. A shell may have gaps between its marks, so its centre is a mean and needn't be a level. Weight in a distant band can pull a mark far out, and the centre too.", "The shares of the highest filled and the lowest empty state are means over any states that are degenerate with them. Those within 0.3 eV can differ, since a flatter band nearby can outweigh that state.", "The rest of the states lies in shells that aren't named, such as most elements' outer s, or in no orbital, as between the atoms.", "These states are calculated without spin–orbit coupling, which would split In 5p and Tl 6p.", "The remaining notes are on the crystal's structure and ground state.", "Without spin–orbit coupling, the gap in r²SCAN+rVV10 of a halide of Tl or Pb is typically about 10% too narrow.", "With spin–orbit coupling a gap in r²SCAN+rVV10 is usually too narrow, so it needn't be nearer the real one than the gap without."], "caution": "The crystal's structure or ground state is in some doubt; see the notes after the results.", "values": {"filled_shells": {"Tl 6s": {"electrons_per_atom": 1.9, "centre_eV": -3.75, "lower_mark_eV": -5.4, "upper_mark_eV": -0.9}, "Tl 6p": {"electrons_per_atom": 0.8, "centre_eV": null, "lower_mark_eV": null, "upper_mark_eV": -1.6}, "In 5s": {"electrons_per_atom": 1.8, "centre_eV": -2.16, "lower_mark_eV": -4.9, "upper_mark_eV": -0.1}, "In 5p": {"electrons_per_atom": 0.9, "centre_eV": null, "lower_mark_eV": null, "upper_mark_eV": -0.4}, "Cl 3p": {"electrons_per_atom": 5.4, "centre_eV": -2.53, "lower_mark_eV": -4.5, "upper_mark_eV": -1.0}}, "shares_within_0.3_eV_of_the_valence_band_top_percent": {"In 5s": 45, "Cl 3p": 39, "In 5p": 8, "Tl 6s": 5, "Tl 6p": 2, "the rest": 1}, "shares_within_0.3_eV_of_the_conduction_band_bottom_percent": {"Tl 6p": 49, "In 5p": 30, "Cl 3p": 4, "In 5s": 2, "Tl 6s": 2, "the rest": 12}, "shares_of_the_highest_filled_state_percent": {"In 5s": 47, "Cl 3p": 38, "In 5p": 7, "Tl 6s": 4, "Tl 6p": 3, "the rest": 1}, "shares_of_the_lowest_empty_state_percent": {"Tl 6p": 64, "In 5p": 17, "Cl 3p": 2, "In 5s": 1, "Tl 6s": 1, "the rest": 15}}, "structure": {"cell": {"a": 18.396, "b": 6.506, "c": 6.087}, "sites": [["Tl", "8g", 0.1627, 0.2926, 0.25], ["In", "4c", 0, 0.7299, 0.25], ["Cl", "4c", 0, 0.1465, 0.25], ["Cl", "8g", 0.1676, 0.8202, 0.25]], "relaxed_in": "r²SCAN+rVV10", "starting_structure": "a calculated one from the Alexandria database"}, "ground_state": {"method": "r²SCAN+rVV10", "program": "our DFT code", "energy_above_hull_meV_per_atom": 48, "magnetic_order": "none"}, "notes_on_the_results": {"notes": ["Part of Tl 6p lies far down, among the s bands, which pull its lower mark down to −14.8 eV, and can pull its centre too, which comes out at −4.81 eV, so neither is given as a value.", "Part of In 5p lies far down, among the s bands, which pull its lower mark down to −15.0 eV, and can pull its centre too, which comes out at −4.40 eV, so neither is given as a value.", "The remaining notes are on the crystal's structure and ground state.", "The crystal's relaxation moved far from the starting structure.", "Another structure of this formula, one from Alexandria in space group Cmc2_1, lies 20 meV per atom below the crystal."]}, "run_times": {"this_property": ["Our DFT code, r²SCAN+rVV10 single point with density of states (12 atoms, 4×4×4 k-mesh, 9×9×9 k-mesh for the density of states): 45 s on 16 vCPUs (Intel Xeon)."]}}